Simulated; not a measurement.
{"formula": "NaNdP2S6", "space_group": "P-1", "property": "band gap", "method": {"name": "HSE06, without phonons or spin–orbit coupling", "program": "our DFT code", "known_error": "In our tests on six semiconductors with 4f electrons in the core, HSE06's gap was narrower than the measured one, mostly an edge of absorption, by 0.35 eV on average and by up to 0.6."}, "notes": ["Real 4f levels can lie within the gap, and absorb light below it.", "Coordinates of k are in the reciprocal axes of the conventional cell.", "The remaining notes are on the crystal's structure and ground state.", "Nd is calculated as trivalent, with its 4f electrons held in the core, so their moment and levels are left out. Its PAW file is pslibrary's, regenerated with an added f projector that was set by agreement with VASP."], "values": {"band_gap_eV": 3.58, "gap_type": "direct", "valence_top_at": "zone-boundary point k = (0.5, 0, 0.5)", "conduction_bottom_at": "zone-boundary point k = (0.5, 0, 0.5)", "least_direct_gap_eV": 3.58}, "structure": {"cell": {"a": 7.029, "b": 7.283, "c": 9.271, "alpha": 87.36, "beta": 87.34, "gamma": 87.42}, "sites": [["Na", "2i", 0.0241, 0.0967, 0.2235], ["Nd", "2i", 0.4821, 0.616, 0.2492], ["P", "2i", 0.143, 0.5398, 0.532], ["P", "2i", 0.4358, 0.8934, 0.9366], ["S", "2i", 0.1312, 0.5367, 0.7503], ["S", "2i", 0.1908, 0.7867, 0.4348], ["S", "2i", 0.2082, 0.8056, 0.0585], ["S", "2i", 0.3286, 0.3375, 0.4592], ["S", "2i", 0.356, 0.3119, 0.0621], ["S", "2i", 0.3765, 0.0112, 0.7429]], "relaxed_in": "r²SCAN", "starting_structure": "a guess, made by putting other elements into another crystal's structure, and relaxing or resizing it with learned potentials"}, "ground_state": {"method": "r²SCAN", "program": "our DFT code", "energy_above_hull_meV_per_atom": 0, "band_gap_eV": 2.93, "magnetic_order_without_4f_moments": "none"}, "notes_on_the_results": {"notes": ["The valence bands are as high at the zone-boundary point k = (0.5, 0.5, 0), to within 0.01 eV."]}, "run_times": {"this_property": ["Our DFT code, HSE06 single point with band energies (20 atoms, 24 k-points, bands at 4 k-points): 3.3 min on 32 vCPUs (Intel Xeon)."]}}